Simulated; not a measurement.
{"formula": "Sc6Zn2In", "space_group": "Immm", "property": "magnetic ground state among collinear orders", "method": {"name": "r²SCAN", "program": "dft", "known_error": "On metals with no moment on V to Ni or in an f shell in our tests, it told rightly whether a magnet has a net moment or is an antiferromagnet in 4 of 7, gave moments to 7 of 18 that have no magnetic order, and made weak magnets' moments several times too large. Its competing phases and elements may have used any of our builds. Put on one zero, their energies agreed within 0.13 meV per atom in nine of ten, but about one magnetic run in fifty ended in another state."}, "values": {"magnetic_order": "none", "kind_of_order_is_decided_in_this_method": true, "net_moment_μB_per_formula_unit": 0.0}, "structure": {"cell": {"a": 9, "b": 8.978, "c": 9.834}, "sites": [["Sc", "8l", 0, 0.2051, 0.183], ["Sc", "8m", 0.2941, 0, 0.2394], ["Sc", "8n", 0.3102, 0.2816, 0], ["Zn", "4e", 0.1452, 0, 0], ["Zn", "4i", 0, 0, 0.3774], ["In", "2b", 0, 0.5, 0.5], ["In", "2d", 0.5, 0, 0.5]], "relaxed_in": "r²SCAN", "starting_structure": "a calculated one from the Alexandria database"}, "ground_state": {"method": "r²SCAN", "program": "dft", "energy_above_hull_meV_per_atom": 58}, "notes_on_the_results": {"notes": ["No lower state came from starting with parallel or opposed spins."]}}